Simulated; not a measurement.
{"molecule": "WF6(NHMe2)", "what": "The cross section and rate for the ionisation of (dimethylamine)hexafluorotungsten by electrons, with its polarisability, in the gas", "formula": "C2H7F6NW", "ligands": {"NHMe2": "dimethylamine"}, "about": "Each species is calculated as one molecule in vacuum, in its lowest form found. Molecules are chosen to fill series, and some have never been made.", "series": ["The ions of WF6L (L neutral), in the gas"], "method": {"structure": "The lowest form found of the neutral, a singlet, from starts that the learned potential OrbMol-v2 proposed. It was relaxed in ωB97X-D3(BJ), in PySCF.", "cross_section": "The binary-encounter-Bethe (BEB) model of Kim and Rudd (Phys. Rev. A 50, 3954), a formula with no fitted constant, on the binding and kinetic energies of Hartree–Fock orbitals from PySCF 2.15.1. Those are in def2-TZVP. The level with the largest share (98%) of the orbital that ωB97X-D3(BJ)'s ion lacks is moved to ωB97M-V's vertical ionisation energy, as is any that lies above that, and the others keep Hartree–Fock's energies, which are often too deep. The rates depend strongly on those levels, so they're rougher than the peak. It's the total over all the ions that a collision gives, but leaves out excitation followed by autoionisation. Orbitals of like energies are listed together. Atoms beyond Ne have that basis uncontracted, and SBKJC core potentials, after Huo and Kim (Chem. Phys. Lett. 319, 576). Ionisation from those cores is left out.", "on_G₀W₀'s_levels": "The same sum, on ωB97X-D3(BJ)'s orbitals in that basis, with their binding energies from PySCF's G₀W₀ (density-fitted, by analytic continuation), and with no level moved. Each estimates a band of the photoelectron spectrum, without spin–orbit coupling, though beyond about 20 eV a real band often breaks up into satellites. Levels that DFT puts deeper than 40 eV only keep DFT's energies, and are marked so. A level's make-up is Löwdin's, in the free atoms' orbitals.", "dipole_and_polarisability": "ωB97M-V without its VV10 term, in PySCF, with all electrons in x2c-TZVPPall and diffuse functions. The polarisability is the electronic part alone, from the dipole in small static fields."}, "checks_against_measurements": ["On 1 measured peak cross section of a transition metal's compound, BEB on Hartree–Fock's levels is off by 0.30 Å² (2.0%), but that is too few to judge. BEB on G₀W₀'s levels is off by 9.7%.", "The rates, and the cross sections away from the peak, aren't checked.", "On 23 measured first photoelectron bands of transition metals' compounds (mostly closed shells), G₀W₀ is off by a mean of 0.25 eV (2.6%) and at most 0.7 eV, which passes the limit of 5% that was set beforehand. Their deeper levels aren't checked.", "On 16 measured polarisabilities (of hydrides, halides, three metallocenes and OsO4), ωB97M-V is off by a mean of 0.31 Å³ (3.6%), which passes the limit of 6% that was set beforehand, as do its trends. It had no case like this one, so this counts as unchecked."], "vertical_ionisation_energy_eV": {"ωB97M-V": 11.81, "PBE0-D3(BJ)": 11.58, "r²SCAN-D4": 11.28, "B2GP-PLYP-D3(BJ)": 11.83}, "Hartree–Fock_orbitals_[binding_eV,kinetic_eV,electrons]": [[13.5, 46.1, 2, "moved to the ionisation energy"], [15.4, 35.6, 4], [15.9, 38.6, 2], [16.7, 90.1, 4], [17.1, 82.1, 6], [17.4, 69.2, 4], [17.8, 81.8, 4], [18.2, 72.5, 4], [18.6, 80.9, 4], [19.1, 69.4, 2], [19.5, 51.8, 2], [20.3, 71.5, 4], [20.8, 58.8, 2], [20.8, 64.0, 4], [21.1, 74.7, 2], [25.2, 38.1, 2], [27.3, 37.6, 2], [35.0, 48.0, 2], [42.6, 107.3, 8], [43.6, 102.8, 4], [60.8, 50.8, 6], [101.4, 37.3, 2], [307.3, 435.9, 4], [426.1, 601.9, 2], [715.7, 1013.4, 12]], "BEB_cross_section_Å²": {"12 eV": 0.0127, "15 eV": 0.231, "20 eV": 1.77, "30 eV": 6.73, "50 eV": 12.3, "70 eV": 14.5, "100 eV": 15.6, "200 eV": 14.1, "500 eV": 9.22, "1000 eV": 5.84}, "its_peak": {"eV": 110, "Å²": 15.6}, "BEB_rate_coefficient_for_Maxwellian_electrons_m³_per_s": {"kT = 2 eV": {"value": 4.8e-17, "with_the_methods'_highest_and_lowest_ionisation_energies": [4.8e-17, 6e-17]}, "kT = 3 eV": {"value": 6.9e-16, "with_the_methods'_highest_and_lowest_ionisation_energies": [6.9e-16, 7.7e-16]}, "kT = 5 eV": {"value": 7.7e-15, "with_the_methods'_highest_and_lowest_ionisation_energies": [7.7e-15, 8.1e-15]}, "kT = 10 eV": {"value": 6.3e-14, "with_the_methods'_highest_and_lowest_ionisation_energies": [6.3e-14, 6.5e-14]}}, "on_G₀W₀'s_levels": {"G₀W₀_levels_[binding_eV,kinetic_eV,electrons,make-up]": [[12.2, 52.4, 2, "46% N 2p"], [13.6, 95.6, 2, "98% F 2p"], [13.9, 91.3, 2, "94% F 2p"], [14.3, 46.2, 2, "43% C 2p, 27% H 1s"], [14.3, 57.7, 2, "39% F 2p, 24% C 2p"], [14.3, 86.0, 4, "91% F 2p"], [14.5, 81.9, 2, "85% F 2p"], [14.9, 67.5, 4, "64% F 2p"], [15.2, 73.3, 4, "78% F 2p"], [15.2, 83.6, 2, "95% F 2p"], [15.6, 65.8, 2, "67% F 2p, 20% C 2p"], [15.8, 81.8, 4, "94% F 2p"], [16.5, 45.8, 2, "37% C 2p, 26% N 2p"], [16.6, 66.4, 2, "64% F 2p"], [17.1, 62.7, 2, "59% F 2p"], [17.5, 71.5, 4, "70% F 2p"], [17.8, 64.9, 2, "72% F 2p, 24% W 5d"], [18.1, 51.5, 2, "39% F 2p"], [18.1, 74.1, 2, "70% F 2p, 20% W 5d"], [18.6, 39.5, 2, "30% N 2p, 24% C 2p"], [22.6, 38.9, 2, "34% H 1s, 28% C 2s"], [24.3, 38.8, 2, "47% C 2s, 30% H 1s"], [30.2, 48.9, 2, "49% N 2s"], [36.1, 108.1, 10, "92% F 2s"], [37.0, 100.4, 2, "82% F 2s"], [54.1, 50.4, 6, "96% W 5p", "DFT's"], [90.0, 37.5, 2, "98% W 5s", "DFT's"], [281.2, 435.5, 4, "99% C 1s", "DFT's"], [394.6, 601.4, 2, "100% N 1s", "DFT's"], [673.9, 1012.9, 12, "100% F 1s", "DFT's"]], "BEB_cross_section_Å²": {"15 eV": 0.37, "20 eV": 3.47, "30 eV": 9.51, "50 eV": 15.8, "70 eV": 18.2, "100 eV": 19.1, "200 eV": 17.0, "500 eV": 10.9, "1000 eV": 6.87}, "its_peak": {"eV": 102, "Å²": 19.1}, "BEB_rate_coefficient_for_Maxwellian_electrons_m³_per_s": {"kT = 2 eV": 8.2e-17, "kT = 3 eV": 1.2e-15, "kT = 5 eV": 1.2e-14, "kT = 10 eV": 9e-14}, "agreement": "Its first level, at 12.18 eV, is 3% above ωB97M-V's vertical ionisation energy. Its peak is 22% above that on Hartree–Fock's levels, and its rate at kT = 3 eV is 74% above theirs."}, "in_ωB97M-V": {"dipole_moment_D": 5.9, "mean_polarisability_Å³": 12.3}, "atoms_in_ωB97X-D3(BJ)_Å": "W 0.000 0.000 0.000; F 1.622 0.854 -0.346; F -1.854 -0.112 -0.289; F -0.580 1.414 1.093; F 0.358 -0.655 -1.710; F -0.292 -1.817 0.260; F 0.922 -0.361 1.573; C 0.275 2.938 -1.351; N -0.620 1.762 -1.369; C -0.998 1.401 -2.751; H -0.214 3.788 -1.853; H 1.206 2.691 -1.874; H 0.508 3.206 -0.314; H -1.471 2.016 -0.875; H -1.691 0.553 -2.732; H -0.098 1.115 -3.308; H -1.476 2.262 -3.245", "run_times": ["ωB97X-D3(BJ) relaxations of a neutral species, with its vibrations, and its single points in four functionals and with spin–orbit coupling, and its ions at that structure, its Hartree–Fock orbitals and its dipole in small fields, in PySCF (17 atoms): 1,053 s on 16 vCPUs (AMD EPYC).", "ωB97X-D3(BJ) single points of a neutral and its cation, with the neutral's Hartree–Fock orbitals and G0W0 levels, in PySCF (17 atoms): 211 s on 16 vCPUs (Intel Xeon)."]}